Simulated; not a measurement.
{"fragment": "cyclo[C(C)CCCCHCH]", "formula": "C7H2", "face": "Ru(10-15)", "about": "Part of a network of reactions for the thermal atomic layer deposition of Ru on itself. The slab was cut from the crystal at rev-vdW-DF2's lattice (a = 2.711, c = 4.276 Å), and is 7.2 Å thick, with its lowest 50% of atoms held. It has narrow (0001) terraces, between steps of both close-packed sorts. In rev-vdW-DF2's tests of this slab with Cl, CO and an adatom, a finer k-mesh than the energies' moved an energy of adsorption by up to 0.01 eV (0.6%), a wider cell (where the site was the same) by 0.01 eV (0.6%), and more held layers by 0.13 eV (7.0%), where the percentages are of those energies' mean size.", "method": "Plane-wave PAW DFT. rev-vdW-DF2 made the structures and vibrations, from starts that learned potentials proposed, and r²SCAN+rVV10, optB88-vdW and RPBE are single points on those structures. optB88-vdW is close kin to rev-vdW-DF2, so their agreement shows little, and RPBE has no dispersion, so it binds large fragments too weakly. A star marks what is adsorbed. Each fragment is alone in its cell on a clean face, where a film that grows is crowded and rough. Energies are electronic, with no zero-point energy unless they say so. The slab is Ru80, with its lowest 40 atoms held, in a cell of 1.35 nm² by 25 Å, with a dipole correction. Its k-mesh is 2×2 shifted for structures and 3×3 for energies, which are extrapolated from a Gaussian smearing of 0.2 eV. Each energy had a search for lower electronic states. rev-vdW-DF2's also tested for a magnet, and the other methods have spin only where it found one. Free molecules and solids were relaxed in rev-vdW-DF2 too, in cells and meshes of their own, and each method has one cutoff for them and the slab. Atoms count as bonded within 1.22 times the sum of their covalent radii plus 0.1 Å, and hollows of different stacking aren't told apart. Wavenumbers are with the slab held still, so by the reduced mass the stretch of a bond to one of its atoms is too low, by up to about half where that atom is much the lighter.", "search": "The learned potential PET-MAD relaxed 112 starts, which were made by docking it at random sites. It then tried 96 changes to the lowest. Another learned potential relaxed 144 more starts. DFT relaxed 5 of the proposed structures.", "known_errors": ["Against 9 binding energies of H, O and small molecules on Ru, Rh and Ir, derived from measurements, the mean absolute error was 0.33 eV (29% of the mean size) in rev-vdW-DF2, 0.49 (43%) in r²SCAN+rVV10, 0.33 (29%) in optB88-vdW and 0.29 (25%) in RPBE. In rev-vdW-DF2, all of them were too strong. RPBE's error is mostly that of NH₃ and two alkanes, which it binds too weakly or not at all. In rev-vdW-DF2, 7 differences between them of over 0.2 eV (0.61 on average) were 25% off, and 100% had the right sign. So rev-vdW-DF2 missed our pass mark (0.2 eV and 25%, with differences under 50% off and 85% right in sign). Trends between faces are barely tested. No measured case had a halogen, a precursor or a large ligand, or was on Mo or a compound.", "A random 75 early fragments were searched again, about three times as hard and from another seed. In rev-vdW-DF2 that found a state over 0.1 eV lower (3% of a mean formation energy) in 6 of them, by at most 0.8 eV. The larger ones among them had had about 50 to 65 starts on PET-MAD, where later ones have 112."], "first_starts_that_became_something_else_on_PET-MAD": {"cyclo[C(C)CCCCCH]* + H*": 3, "CC(C)CHCHCC*": 2, "[C]1[C][C]2[C][C]2[CH][CH]1*": 1, "CHCHCCCCC*": 1, "others": 5}, "formation_energy_eV": {"reaction": "7 CH4(g) → cyclo[C(C)CCCCHCH]* + 13 H2(g)", "rev-vdW-DF2": 7.83, "r²SCAN+rVV10": 8.71, "optB88-vdW": 8.11, "RPBE": 10.41, "range": "2.58 eV, 29% of their mean size (0.88 eV without RPBE)", "signs": "agree"}, "in_rev-vdW-DF2": {"bonded": "C to 3 Ru; C to 1 Ru (×3); C to 2 Ru (×3)", "bonds_to_the_slab_Å": {"C1–Ru(s)": [1.97, 1.99, 2.16], "C2–Ru(s)": [2.32], "C3–Ru(s)": [2.04, 2.19], "C4–Ru(s)": [2.08, 2.44], "C5–Ru(s)": [1.97, 2.5], "C6–Ru(s)": [2.25], "C8–Ru(s)": [2.24]}, "own_bonds_Å": {"C1–C2": 1.44, "C2–C3": 1.47, "C3–C4": 1.43, "C4–C5": 1.41, "C5–C6": 1.44, "C6–H7": 1.09, "C2–C8": 1.45, "C6–C8": 1.43, "C8–H9": 1.09}, "bader_charge_e": -1.39, "bader_charges_e": {"C1": -0.5, "C2": -0.05, "C3": -0.27, "C4": -0.23, "C5": -0.26, "C6": -0.09, "H7": 0.07, "C8": -0.12, "H9": 0.06}, "work_function_eV": {"clean": 4.87, "with_it": 4.64}, "d_band_centre_of_the_bonded_atoms_when_clean_eV": -1.47, "largest_move_of_a_slab_atom_Å": 0.2, "wavenumbers_cm-1": "108 201 285 312 355 398 416 455 495 546 621 641 656 757 816 827 929 935 1020 1135 1185 1228 1265 1328 1354 3038 3097", "poses_and_their_eV_above_it_on_the_structures_mesh": [["C to 3 Ru; C to 1 Ru (×3); C to 2 Ru (×3)", 0.0], ["C to 3 Ru (×2); C to 1 Ru (×2); C to 2 Ru", 0.1], ["C to 3 Ru (×2); C to 1 Ru; C to 2 Ru (×2)", 0.12], ["C to 2 Ru (×2); C to 1 Ru (×3); C to 3 Ru (×2)", 0.23]], "structure_Å": "C1 0.00 0.00 0.00; C2 0.60 -1.01 0.83; C3 0.15 -2.36 0.46; C4 1.16 -3.36 0.53; C5 2.33 -3.18 1.31; C6 2.57 -1.95 2.02; H7 3.36 -1.87 2.77; C8 1.76 -0.82 1.68; H9 1.86 0.14 2.21; Ru(s) 0.44 1.30 -1.44; Ru(s) 0.71 -1.44 -1.44; Ru(s) -1.83 -0.33 -0.66; Ru(s) -1.42 -3.02 -0.65; Ru(s) 1.02 -4.20 -1.37; Ru(s) 3.45 -3.94 -0.12; Ru(s) 3.13 -1.23 -0.04"}, "run_times": ["a search for a fragment's poses with the learned potential PET-MAD (89 atoms): 503 s on 16 vCPUs (AMD EPYC).", "relaxations with a learned potential, and not DFT (89 atoms): 22 s on one shared H100.", "rev-vdW-DF2 relaxation of a slab, 6 runs (80 to 89 atoms): 45 to 299 s each on 16 vCPUs (AMD EPYC).", "rev-vdW-DF2 single point on a slab, with a search for lower electronic states, 3 runs (80 to 89 atoms): 31 to 488 s each on 16 vCPUs (AMD EPYC).", "r²SCAN+rVV10 single point on a slab, with a search for lower electronic states, 2 runs (80 to 89 atoms): 170 to 670 s each on 16 vCPUs (AMD EPYC, Intel Xeon).", "optB88-vdW single point on a slab, with a search for lower electronic states, 2 runs (80 to 89 atoms): 45 to 243 s each on 16 vCPUs (AMD EPYC, Intel Xeon).", "RPBE single point on a slab, with a search for lower electronic states, 2 runs (80 to 89 atoms): 39 to 127 s each on 16 vCPUs (AMD EPYC, Intel Xeon).", "rev-vdW-DF2 force constants of an adsorbate by finite differences in the DFT code, 2 runs (89 atoms): 630 to 709 s each on 16 vCPUs (AMD EPYC, Intel Xeon)."]}